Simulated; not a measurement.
{"material": "amorphous SiO₂/largely crystalline HfO₂ with an oxide layer of 75% Sn and 25% Tc", "family": "dipole layers between amorphous silica and largely crystalline hafnia", "design": {"dopant": "Tc", "codopant": "Sn", "share": 75}, "added_cations_1e14_per_cm2": {"Sn": 5.44, "Tc": 1.81}, "method": "Learned potentials made this structure. NEP89 quenched the two films, and PET-MAD relaxed them, and then, with every mass set to 25 u, melted the middle of the stack at 5000 K, held it at 3200 K for 4.5 ps, cooled it to 1400 K in 9 ps and then to 100 K, and relaxed it. r²SCAN at 500 eV (PAW, Γ point, dipole correction) then relaxed it for up to 12 steps, towards 0.12 eV/Å. Atoms tagged 0 stayed where the potentials put them, and those tagged 2 moved as one body. The undoped stacks' and crystalline oxides' values were calculated beforehand in the DFT code, with the same PAW files. A threshold shift is the vacuum step of a blank, which is the same stack with a layer of HfO₂, less this stack's. In trials with Tc alone, no chain of bonds joined the silica to the hafnia in 8 of 11 cells. The shift of such a cell is that of two separate faces with the oxide between them, and not of a bonded gate stack.", "check_against_measurements": "This method missed its check: for six elements, differences between mean shifts were 0.32 V off, where 0.25 was allowed and predicting no change gives 0.44. That supports a large change's direction, and not its size. The other quantities are unchecked. No measured shift was compared for Sn. No measured shift was compared for Tc.", "limits": "There is no silicon channel, gate metal or fixed charge, and the layer was put at the interface by hand. The potentials have no explicit long-range electrostatics. PET-MAD's energies favour large dipoles more than r²SCAN's do, so it probably exaggerates differences between layers. The slab's free faces can set its gap. The melt's height is fixed by an assumed volume for each oxide, which the added thickness mostly repeats.", "note": "This is one small glass. Its step scatters from glass to glass by 0.6 to 1.2 V, depending on the layer, so only the mean of many is a prediction. A state's shares are as the DFT code divides it among the atoms, and another division would give other shares.", "zero_of_the_shifts": "The blank only adds HfO₂ to HfO₂, which should shift nothing, yet its vacuum step lies 0.26 ± 0.05 V from that of the stack with no layer, for an unknown cause. So the zero of these shifts is unsure by about that much, and those from the blank were mostly more negative than the measured ones.", "threshold_shift_of_all_cells_V": {"mean": 0.016, "standard_error": 0.079, "cells": 110, "mean_from_the_stack_with_no_layer": 0.303}, "r2SCAN": {"vacuum_step_hafnia_less_silica_eV": -0.779, "slab_gap_eV": 1.769, "highest_filled_state_shares": {"O": 0.96, "Si": 0.0, "Hf": 0.04, "Tc": 0.0, "Sn": 0.0}, "lowest_empty_state_shares": {"O": 0.5, "Si": 0.0, "Hf": 0.02, "Tc": 0.48, "Sn": 0.0}, "threshold_shift_V": -0.172, "largest_force_left_eV_per_angstrom": 0.064, "dopants": {"Sn": {"effective_coordination_number": 4.86, "oxygen_bond_angstrom": 2.024, "share_of_its_oxygens_on_Si": 0.38, "share_of_its_oxygens_on_Hf": 0.38}, "Tc": {"effective_coordination_number": 3.9, "oxygen_bond_angstrom": 1.728, "share_of_its_oxygens_on_Si": 0.0, "share_of_its_oxygens_on_Hf": 0.38}}, "Si_O_Si_bridges": 42, "oxygens_on_one_Si": 12, "O_O_bonds": 0}, "structure_from_the_learned_potentials": {"cell_angstrom": [10.5, 10.5, 30.0], "elements": "O O O O Si O O Si O O O Si O O Si O O Si O O O O O O O O O O Si O Si O Si O O Si O Si O O O O Si O Si O O Si O O Si Si Si O O Si O O O O O Si Si O Si Si O Si Si Si O O O O O O O O O O Hf Hf Hf Hf Hf O Hf O O Hf Hf O O O O O O O O Hf O O O Hf Hf O Hf O O Hf Hf O Hf O O Hf O O O O O O Hf O O Hf Hf Hf O O Hf Hf Hf O Hf O O O O O O O O O Tc O O O O Sn O O O Sn Tc O O Sn O O O Sn O Sn O O O O O O Sn", "tags": "010000101011000010001100101101100111011101101010101010001111111000110110212121212221211122121222221122121221111222212111122112112111222211111221111111111111111111111111111", "positions_angstrom": [[1.927, 1.31, 7.598], [9.509, 0.262, 11.598], [3.949, 4.829, 5.827], [0.362, 1.265, 5.478], [1.901, 1.433, 5.966], [4.692, 8.739, 5.343], [7.142, 6.799, 12.22], [2.369, 4.428, 5.957], [1.424, 1.4, 11.887], [0.579, 6.617, 7.401], [0.384, 6.54, 11.766], [3.164, 2.609, 18.279], [9.398, 4.539, 7.178], [5.057, 4.369, 8.028], [8.849, 8.543, 6.023], [2.846, 0.21, 5.451], [1.006, 9.151, 11.922], [0.757, 1.27, 8.715], [10.086, 7.746, 5.302], [2.122, 8.178, 5.822], [5.87, 3.466, 12.52], [8.765, 4.942, 11.354], [7.41, 8.107, 5.39], [7.438, 3.297, 8.404], [5.305, 2.662, 9.836], [5.612, 6.641, 6.637], [4.852, 7.969, 9.568], [2.399, 7.582, 10.36], [5.364, 5.053, 6.597], [0.599, 3.937, 11.861], [4.942, 2.293, 13.182], [6.166, 9.104, 7.461], [8.04, 3.655, 6.926], [2.919, 3.529, 10.727], [0.131, 5.172, 9.514], [8.845, 8.109, 9.196], [9.86, 1.13, 7.91], [0.604, 0.105, 11.33], [4.764, 1.131, 11.857], [0.764, 2.573, 9.654], [2.357, 2.89, 5.404], [8.08, 9.364, 9.872], [7.547, 5.919, 10.937], [6.804, 4.389, 6.116], [1.502, 2.842, 11.089], [1.598, 4.3, 7.413], [4.112, 8.932, 11.917], [5.981, 8.136, 6.154], [7.163, 1.101, 10.771], [1.528, 5.65, 5.202], [5.599, 1.215, 10.426], [9.491, 1.085, 6.323], [6.109, 3.857, 9.137], [8.904, 10.156, 5.871], [3.611, 9.394, 7.649], [0.962, 7.053, 5.884], [7.689, 6.433, 15.212], [10.348, 8.08, 9.772], [8.032, 6.785, 9.651], [0.938, 0.031, 9.733], [6.334, 4.982, 10.305], [8.019, 10.298, 11.19], [3.929, 7.706, 10.902], [8.875, 8.168, 7.597], [4.966, 9.235, 8.54], [0.256, 5.11, 7.916], [4.259, 6.33, 11.701], [10.341, 5.143, 11.112], [3.306, 9.262, 6.05], [0.923, 7.84, 10.948], [5.12, 0.073, 9.43], [8.444, 2.309, 6.103], [2.508, 6.556, 24.735], [2.464, 0.196, 21.131], [2.504, 1.306, 24.738], [7.837, 10.241, 19.191], [6.006, 8.996, 24.794], [9.543, 0.216, 21.139], [4.253, 1.346, 22.784], [9.333, 7.521, 17.324], [9.507, 5.184, 23.264], [4.256, 2.599, 24.368], [0.757, 7.848, 24.366], [9.423, 4.003, 19.381], [7.755, 7.849, 24.366], [4.24, 10.232, 19.332], [0.781, 6.618, 20.688], [2.473, 7.952, 20.96], [7.755, 1.348, 22.783], [0.756, 2.598, 24.367], [0.66, 1.398, 20.615], [2.507, 8.996, 24.798], [9.347, 4.893, 17.302], [0.758, 4.07, 22.978], [0.752, 1.347, 22.782], [2.507, 3.747, 24.796], [9.505, 6.553, 24.736], [7.754, 6.598, 22.781], [2.992, 3.949, 17.439], [3.897, 5.74, 17.534], [6.004, 6.555, 24.736], [9.506, 3.744, 24.789], [3.955, 7.526, 18.84], [2.509, 10.434, 23.269], [2.504, 9.162, 19.432], [6.006, 1.306, 24.738], [6.006, 5.185, 23.265], [7.115, 7.644, 18.617], [2.436, 5.478, 21.208], [0.421, 6.242, 17.493], [4.325, 1.354, 20.618], [7.756, 9.321, 22.978], [6.006, 10.435, 23.268], [9.507, 8.993, 24.789], [6.007, 3.746, 24.793], [7.835, 1.382, 20.631], [4.254, 6.596, 22.779], [8.303, 1.293, 13.805], [6.076, 0.122, 21.035], [5.952, 2.62, 20.944], [5.915, 7.926, 20.833], [4.256, 4.069, 22.978], [4.256, 7.847, 24.366], [2.561, 1.392, 17.344], [9.484, 5.444, 21.127], [7.757, 2.599, 24.366], [7.661, 6.759, 20.645], [6.05, 3.98, 19.454], [4.256, 9.319, 22.979], [9.572, 2.712, 20.953], [6.047, 9.246, 19.328], [4.155, 6.568, 20.696], [9.508, 10.434, 23.266], [0.76, 9.321, 22.979], [2.507, 5.184, 23.266], [7.756, 4.071, 22.977], [4.742, 2.386, 18.72], [0.067, 2.364, 18.7], [6.023, 5.376, 21.126], [4.264, 5.027, 19.398], [9.888, 10.096, 17.001], [9.507, 1.302, 24.739], [0.755, 6.595, 22.781], [4.392, 7.235, 15.986], [8.835, 0.45, 15.149], [2.137, 6.271, 16.655], [3.571, 3.148, 13.38], [0.64, 5.217, 19.189], [5.427, 1.186, 14.222], [7.688, 6.183, 17.197], [3.603, 9.743, 14.682], [7.604, 0.7, 16.242], [8.871, 9.245, 14.556], [5.195, 9.963, 13.171], [4.16, 8.931, 16.123], [9.362, 7.898, 20.366], [7.738, 2.745, 19.104], [9.508, 9.05, 18.705], [2.547, 2.372, 19.824], [0.944, 7.782, 18.857], [5.876, 8.731, 14.535], [7.489, 7.828, 13.888], [7.748, 5.271, 19.258], [4.203, 4.433, 11.908], [2.777, 9.139, 17.134], [7.155, 9.568, 12.39], [0.787, 10.362, 19.14], [10.328, 1.467, 15.444], [5.425, 9.591, 17.089], [5.91, 5.175, 17.376], [0.628, 1.097, 17.304]]}, "structure_after_r2SCAN": {"cell_angstrom": [10.5, 10.5, 30.0], "elements": "O O O O Si O O Si O O O Si O O Si O O Si O O O O O O O O O O Si O Si O Si O O Si O Si O O O O Si O Si O O Si O O Si Si Si O O Si O O O O O Si Si O Si Si O Si Si Si O O O O O O O O O O Hf Hf Hf Hf Hf O Hf O O Hf Hf O O O O O O O O Hf O O O Hf Hf O Hf O O Hf Hf O Hf O O Hf O O O O O O Hf O O Hf Hf Hf O O Hf Hf Hf O Hf O O O O O O O O O Tc O O O O Sn O O O Sn Tc O O Sn O O O Sn O Sn O O O O O O Sn", "tags": "010000101011000010001100101101100111011101101010101010001111111000110110212121212221211122121222221122121221111222212111122112112111222211111221111111111111111111111111111", "positions_angstrom": [[1.927, 1.31, 7.598], [9.492, 0.255, 11.556], [3.949, 4.829, 5.827], [0.362, 1.265, 5.478], [1.901, 1.433, 5.966], [4.692, 8.739, 5.343], [7.092, 6.723, 12.151], [2.369, 4.428, 5.957], [1.409, 1.36, 11.892], [0.579, 6.617, 7.401], [0.376, 6.507, 11.773], [3.267, 1.765, 18.096], [9.398, 4.539, 7.178], [5.057, 4.369, 8.028], [8.849, 8.543, 6.023], [2.846, 0.21, 5.451], [0.978, 9.128, 11.917], [0.757, 1.27, 8.715], [10.086, 7.746, 5.302], [2.122, 8.178, 5.822], [5.924, 3.332, 12.534], [8.772, 4.914, 11.324], [7.41, 8.107, 5.39], [7.438, 3.297, 8.404], [5.266, 2.637, 9.828], [5.612, 6.641, 6.637], [4.833, 7.941, 9.539], [2.39, 7.55, 10.373], [5.364, 5.053, 6.597], [0.58, 3.898, 11.869], [4.985, 2.151, 13.21], [6.166, 9.104, 7.461], [8.04, 3.655, 6.926], [2.929, 3.481, 10.82], [0.149, 5.154, 9.513], [8.836, 8.102, 9.193], [9.86, 1.13, 7.91], [0.583, 0.079, 11.312], [4.779, 1.061, 11.864], [0.79, 2.563, 9.661], [2.357, 2.89, 5.404], [8.079, 9.372, 9.825], [7.549, 5.862, 10.876], [6.804, 4.389, 6.116], [1.5, 2.803, 11.117], [1.598, 4.3, 7.413], [4.148, 8.821, 11.928], [5.981, 8.136, 6.154], [7.181, 1.142, 10.697], [1.528, 5.65, 5.202], [5.597, 1.199, 10.438], [9.491, 1.085, 6.323], [6.09, 3.814, 9.127], [8.904, 10.156, 5.871], [3.611, 9.394, 7.649], [0.962, 7.053, 5.884], [7.683, 5.8, 15.086], [10.332, 8.045, 9.785], [8.016, 6.767, 9.618], [0.936, 0.018, 9.718], [6.335, 4.923, 10.295], [7.993, 10.312, 11.142], [3.935, 7.629, 10.883], [8.875, 8.168, 7.597], [4.966, 9.235, 8.54], [0.256, 5.11, 7.916], [4.24, 6.219, 11.652], [10.352, 5.112, 11.109], [3.306, 9.262, 6.05], [0.915, 7.81, 10.956], [5.121, 0.054, 9.438], [8.444, 2.309, 6.103], [2.592, 5.586, 24.543], [2.548, -0.733, 20.94], [2.588, 0.337, 24.546], [7.924, 9.298, 19.017], [6.09, 8.027, 24.602], [9.639, -0.73, 20.93], [4.337, 0.377, 22.592], [9.471, 6.634, 17.144], [9.59, 4.215, 23.072], [4.34, 1.63, 24.176], [0.841, 6.879, 24.174], [9.513, 3.067, 19.186], [7.839, 6.88, 24.174], [4.326, 9.324, 19.172], [0.895, 5.648, 20.491], [2.586, 6.995, 20.783], [7.839, 0.379, 22.591], [0.84, 1.629, 24.175], [0.741, 0.475, 20.453], [2.59, 8.027, 24.606], [9.433, 4.016, 17.066], [0.842, 3.101, 22.786], [0.836, 0.378, 22.59], [2.59, 2.778, 24.604], [9.589, 5.584, 24.544], [7.837, 5.629, 22.589], [3.122, 3.117, 17.267], [4.058, 4.916, 17.285], [6.088, 5.586, 24.544], [9.59, 2.775, 24.597], [4.116, 6.673, 18.66], [2.592, 9.465, 23.077], [2.612, 8.228, 19.272], [6.09, 0.337, 24.546], [6.09, 4.216, 23.073], [7.233, 6.731, 18.444], [2.542, 4.505, 20.992], [0.559, 5.337, 17.286], [4.402, 0.426, 20.437], [7.84, 8.352, 22.786], [6.09, 9.466, 23.076], [9.59, 8.024, 24.597], [6.09, 2.777, 24.601], [7.921, 0.432, 20.451], [4.338, 5.627, 22.587], [8.323, 0.886, 13.894], [6.161, -0.816, 20.845], [6.039, 1.684, 20.778], [6.02, 6.972, 20.671], [4.34, 3.1, 22.786], [4.34, 6.878, 24.174], [2.689, 0.562, 17.132], [9.57, 4.492, 20.922], [7.84, 1.63, 24.174], [7.768, 5.81, 20.462], [6.142, 3.032, 19.302], [4.34, 8.35, 22.787], [9.656, 1.782, 20.771], [6.113, 8.294, 19.166], [4.264, 5.638, 20.509], [9.592, 9.465, 23.074], [0.844, 8.352, 22.787], [2.59, 4.215, 23.074], [7.839, 3.102, 22.785], [4.834, 1.502, 18.549], [0.157, 1.432, 18.527], [6.129, 4.415, 20.944], [4.429, 4.177, 19.147], [9.974, 9.239, 16.827], [9.59, 0.333, 24.547], [0.839, 5.626, 22.589], [4.466, 6.574, 15.696], [8.892, -0.111, 15.106], [2.281, 5.454, 16.448], [3.665, 3.08, 13.48], [0.723, 4.28, 18.968], [5.434, 0.998, 14.229], [7.809, 5.304, 17.029], [3.731, 9.284, 14.669], [7.726, 0.036, 16.284], [8.932, 8.74, 14.337], [5.297, 9.774, 13.186], [4.26, 8.264, 15.986], [9.466, 6.952, 20.159], [7.826, 1.811, 18.935], [9.593, 8.146, 18.523], [2.636, 1.458, 19.629], [1.077, 6.832, 18.684], [5.979, 8.395, 14.463], [7.523, 7.329, 13.962], [7.824, 4.34, 19.04], [4.268, 4.33, 11.968], [2.857, 8.35, 16.997], [7.109, 9.575, 12.282], [0.887, 9.425, 18.961], [10.455, 0.758, 15.403], [5.542, 8.775, 17.022], [6.014, 4.363, 17.038], [0.794, 0.146, 17.182]]}, "run_times": ["melt and quench of 2 cells with the learned potential PET-MAD, 64 runs (171 atoms): 4,347 to 7,940 s each on 4 vCPUs (AMD EPYC).", "r²SCAN relaxation, 126 runs (171 atoms): 133 to 1,594 s each on 16 vCPUs (AMD EPYC, Intel Xeon).", "HSE06 single point, 4 runs (171 atoms): 742 to 1,314 s each on 16 vCPUs (AMD EPYC)."]}